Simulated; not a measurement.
{"material": "amorphous Si₆₂N₃₈ at 2.821 g/cm³", "nominal_atomic_percent": {"N": 38.0, "Si": 62.0}, "how_its_cells_were_made": "Learned potentials (NEPs) cooled 6 melts of about 100 atoms (starting temperature 3100 to 3500 K) at 5.4 to 25 K/ps, at the stated density. Of several coolings of each, the amorphous one of lowest energy was annealed by the learned potential PET-MAD. The amorphous ones were 6 from NEP89. VASP, in r²SCAN+rVV10 without spin, then relaxed each glass's atoms at 0 K. Springs hindered gas molecules from forming while it was hot. The density is an input. So fast a quench leaves far more dangling bonds than a real film has, and the composition may really crystallise or unmix.", "cell": "Number 2 of 6. One cell's values scatter about the glass's.", "atoms_in_the_cell": {"N": 38, "Si": 62}, "structure": {"method": "A learned potential's quench, last relaxed in r²SCAN+rVV10 by our DFT code.", "cubic_cell_side_angstrom": 11.02, "positions_angstrom": {"N": [[2.98, 6.66, 5.58], [2.17, 5.43, 8.06], [2.87, 8.6, 10.65], [8.89, 9.89, 3.72], [3.4, 0.52, 4.39], [2.86, 5.84, 11.0], [7.57, 9.37, 6.2], [2.14, 9.9, 2.01], [6.85, 3.64, 5.36], [5.13, 9.59, 5.04], [9.63, 4.17, 5.65], [4.21, 4.31, 6.23], [8.03, 5.98, 6.87], [5.36, 5.7, 4.2], [3.16, 0.5, 10.8], [9.41, 7.7, 5.19], [9.48, 8.33, 7.99], [8.15, 5.48, 3.85], [10.92, 6.29, 6.87], [0.59, 7.15, 9.71], [1.42, 4.2, 5.73], [2.82, 5.23, 3.15], [9.94, 10.69, 6.23], [1.39, 7.25, 1.71], [8.76, 1.62, 4.6], [3.4, 3.26, 0.97], [4.5, 3.06, 3.69], [3.84, 7.9, 3.22], [10.21, 3.36, 3.15], [10.97, 5.87, 3.74], [1.24, 8.28, 4.29], [1.67, 8.3, 7.4], [0.97, 4.43, 1.38], [1.88, 2.45, 3.01], [6.81, 8.0, 3.77], [0.33, 0.3, 3.77], [6.4, 1.17, 4.0], [4.79, 0.9, 1.89]], "Si": [[8.84, 9.83, 7.3], [1.14, 2.39, 6.05], [9.77, 9.08, 2.34], [10.65, 7.65, 3.96], [3.65, 10.29, 5.59], [3.79, 6.37, 4.04], [9.41, 7.09, 6.8], [7.81, 2.24, 8.92], [2.75, 0.33, 9.12], [10.04, 3.44, 9.52], [8.89, 8.46, 0.23], [2.19, 8.39, 2.81], [5.25, 4.12, 4.87], [1.38, 4.06, 8.98], [6.34, 5.76, 1.16], [9.09, 4.57, 0.49], [5.9, 9.19, 6.53], [10.89, 1.16, 0.66], [7.97, 6.4, 10.57], [1.83, 7.24, 11.0], [1.11, 6.79, 8.06], [4.68, 10.86, 7.81], [3.17, 3.56, 2.73], [10.12, 2.77, 4.78], [7.19, 3.53, 1.41], [7.13, 1.88, 5.39], [2.26, 8.28, 5.75], [0.03, 5.14, 5.6], [7.7, 1.74, 2.92], [8.07, 4.86, 5.51], [6.21, 2.57, 10.56], [0.47, 2.9, 2.09], [10.71, 1.17, 9.37], [6.01, 9.43, 9.17], [4.19, 1.75, 0.49], [0.51, 10.57, 2.14], [8.09, 8.72, 4.69], [3.23, 9.99, 0.65], [0.26, 0.42, 7.09], [7.04, 5.97, 8.37], [7.4, 10.26, 0.02], [5.35, 10.25, 1.52], [1.22, 9.77, 8.33], [4.51, 3.26, 7.59], [8.78, 0.53, 1.35], [4.75, 1.35, 3.55], [5.31, 8.9, 3.49], [6.74, 6.33, 3.32], [6.13, 1.61, 7.4], [9.8, 0.04, 4.57], [5.56, 4.4, 9.29], [4.58, 5.96, 10.73], [5.3, 7.42, 7.83], [2.45, 2.3, 8.0], [8.63, 0.13, 9.21], [1.3, 5.7, 2.49], [1.79, 1.24, 4.25], [10.48, 8.56, 9.47], [4.38, 8.07, 9.87], [9.52, 4.96, 2.88], [2.73, 5.15, 6.42], [2.21, 4.26, 0.15]]}}, "density": {"method": "It's an input.", "g_per_cm3": 2.82}, "pressure": {"method": "The static pressure at that density, in r²SCAN+rVV10 by our DFT code.", "known_error": "It was within 1.5 GPa of VASP's in 19 films. It depends on the quench, and isn't a prediction of a deposited film's stress.", "gpa": 0.8}, "thermal_conductivity": {"method": "Calculated by the harmonic theory of Allen and Feldman, in r²SCAN+rVV10 without spin, by our plane-wave PAW DFT code. That relaxed the cell's atoms again at its volume, to 0.003 eV/Å, and found its force constants by perturbation theory, at 500 eV and the k-point (¼, ¼, ¼). They were interpolated to 4×4×4 wavevectors. The long-ranged forces of the Born charges are left out in this cell, where the filled and empty levels at that k-point, which may be a defect's, lie within 0.5 eV, and the levels there are smeared by 0.05 eV. A mode's diffusivity sums its couplings to the others by the heat flux, and we gave that sum's delta function a Gaussian's standard deviation of 1.5 meV, which is four spacings of the lower half of the modes. The modes have Bose–Einstein statistics, and the structure is frozen at every temperature. Anharmonicity, the long free paths of sound waves, any electrons' heat and a film's interfaces are left out.", "known_error": "It failed its check, and can read far too low. For 17 films of silicon nitride, silicon and carbon at room temperature, it gave a median 0.7 of the measured value, and 0.4 to 1.0 for eight in ten. It told them apart no better than one constant does. Hydrogenated silicon came out at a third of the measured value, and a bulk diamond-like carbon at under a tenth. Three carbon films read 0.8 to 1.5 at room temperature, and 0.4 to 0.9 at 100 K.", "cautions": ["Some of these results are doubtful; see the notes after them."], "at_300_k_w_per_m_k": 1.03, "along_x_y_and_z_at_300_k_w_per_m_k": [1.09, 1.03, 0.962], "by_temperature_w_per_m_k": {"100 K": 0.462, "150 K": 0.692, "200 K": 0.849, "250 K": 0.955, "300 K": 1.03, "400 K": 1.12, "500 K": 1.16, "600 K": 1.19}, "notes_on_the_results": {"cautions": ["In this cell, halving or doubling the Gaussian changes the value at 100 K by 16%."]}}, "run_times": ["r²SCAN+rVV10 relaxation, perturbation theory and Allen–Feldman sums in our DFT code (100 atoms): 511 s on 16 vCPUs (AMD EPYC)."]}